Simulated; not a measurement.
{"formula": "La2Ce2O7", "space_group": "Fd-3m", "property": "effective masses", "method": {"name": "r²SCAN without spin–orbit coupling or phonons, as the bare bands' conductivity masses, averaged over each edge's carriers at 300 K", "program": "The DFT code and BoltzTraP2 26.3.1"}, "notes": ["The distance to the next band is the least at one k-point, among the states within 0.1 eV of the edge.", "A density-of-states mass gives the effective density of states at 300 K, and can lie under the conductivity mass where a band isn't parabolic.", "Values are capped at 50 mₑ. A heavier mass is only rough, and the interpolation's noise can make it far too light.", "Coordinates of k are in the reciprocal axes of the conventional cell.", "The remaining notes are on the crystal's structure and ground state.", "The gap in r²SCAN is typically 20 to 30% too narrow, by our tests."], "caution": "Some of these results are doubtful; see the notes after them.", "values": {"electron_mass_mₑ": "over 50", "electron_density_of_states_mass_mₑ": 37, "effective_density_of_conduction_states_at_300_K_per_cm3": 5.6e+21, "conduction_bottom_at": "L", "distance_to_the_next_conduction_band_eV": 0.0, "hole_mass_mₑ": 4.4, "hole_density_of_states_mass_mₑ": 12, "effective_density_of_valence_states_at_300_K_per_cm3": 1.1e+21, "valence_top_at": "near k = (0.89, 0, 0)", "distance_to_the_next_valence_band_eV": 0.0}, "structure": {"origin_choice": 2, "cell": {"a": 11.188}, "sites": [["La", "16c", 0, 0, 0], ["Ce", "16d", 0.5, 0.5, 0.5], ["O", "8a", 0.125, 0.125, 0.125], ["O", "48f", 0.4058, 0.125, 0.125]], "relaxed_in": "r²SCAN", "starting_structure": "a calculated one from the Materials Project"}, "ground_state": {"method": "r²SCAN", "program": "dft", "energy_above_hull_meV_per_atom": 15, "magnetic_order": "none"}, "notes_on_the_results": {"notes": ["The conduction band comes within 0.02 eV of its bottom at a point near k = (0.89, 0, 0) too.", "Electrons, whose edge lies at L: 56 mₑ in all directions. Their band comes within 0.02 eV of that edge at a point near k = (0.89, 0, 0), where the gap counts as direct. Their density-of-states mass, with all bands and valleys, is 36.6 mₑ. At the edge's own wavevector, the next band lies 0.09 eV higher. Among the states within 0.1 eV of the edge, that vertical distance falls to zero.", "Two bands meet at the valence top, to within 5 meV.", "With spin–orbit coupling the conduction bottom is at W, so the electrons' masses may differ from these.", "The conduction band may be cerium's 4f, which r²SCAN misplaces."], "on_the_method": {"known_error": "We have no test on bands as narrow as its electrons' and holes', whose masses depend strongly on the functional, and whose real carriers often hop as small polarons."}}, "run_times": {"this_property": ["r²SCAN single point with band energies, 2 runs (22 atoms, 3×3×3 k-mesh): 8 s (bands at 1 k-point) and 24 s (bands at 16 k-points) on 4 vCPUs (Intel Xeon).", "r²SCAN single point with band energies, 4 runs (22 atoms, 3×3×3 k-mesh): from 11 s (bands at 58 k-points) to 45 s (bands at 320 k-points) on 16 vCPUs (Intel Xeon), summing to 2.4 min.", "BoltzTraP2, band interpolation and Boltzmann transport (22 atoms, 23 bands, 130 irreducible k-points): 11 s on 4 vCPUs (AMD EPYC).", "Together these used 41 vCPU-minutes."]}}